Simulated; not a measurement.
{"formula": "AuCl", "space_group": "I4_1/amd", "property": "Seebeck coefficient against doping and temperature", "of": {"carriers": "electrons"}, "method": {"name": "Boltzmann equation at a constant relaxation time, on r²SCAN's bands with spin–orbit coupling and without rVV10", "program": "The DFT code and BoltzTraP2 26.3.1", "known_error": "In our only tests with gaps over 1 eV in r²SCAN, on three oxides and TiCoSb, whose gaps reach 2.2 eV, it fell short of all 14 measured coefficients, typically by a third."}, "notes": ["BoltzTraP2 interpolated the bands from 83 k-points that symmetry leaves distinct, and misses further points near the edges by about 1 meV.", "Each mass is that of one parabolic band with as many electrons and the same conductivity or Seebeck coefficient.", "The values without an axis are for grains of all orientations side by side.", "While one sign of carrier conducts, the coefficient depends on how the relaxation time changes with energy, and not on its length. The second set of values has scattering in proportion to the density of states, which in doped crystals missed measurements by more, nearly always falling short, and sometimes had the wrong sign.", "Doping only moves the Fermi level in the static crystal's bands, which is crude at 10²¹ per cm³. Phonon drag and polarons are left out, and whether the crystal can be so doped or so heated isn't calculated.", "The remaining notes are on the crystal's structure and ground state.", "In our tests on compounds of Rh, Ir, Pd, Pt or Au with oxygen or a halogen, the gap in r²SCAN+rVV10 was typically 30 to 50% narrower than HSE06's, which may itself be too wide.", "With spin–orbit coupling a gap in r²SCAN+rVV10 is usually too narrow, so it needn't be nearer the real one than the gap without."], "caution": "Some of these results are doubtful; see the notes after them.", "structure": {"origin_choice": 2, "cell": {"a": 6.723, "c": 8.588}, "sites": [["Au", "8c", 0, 0, 0], ["Cl", "8e", 0, 0.25, 0.1844]], "relaxed_in": "r²SCAN+rVV10", "starting_structure": "a calculated one from the Materials Project"}, "values": {"net_doping_per_cm3": [1e+18, 1e+19, 1e+20, 1e+21], "seebeck_coefficient_microvolt_per_K": {"300 K": [-271, -106, -24, null], "600 K": [-363, -179, -63, null], "900 K": [-429, -241, -116, null]}, "seebeck_coefficient_with_scattering_by_density_of_states_microvolt_per_K": {"300 K": [-220, -67, 5, null], "600 K": [-306, -126, 1, null], "900 K": [-361, -172, -21, null]}, "seebeck_coefficient_by_axis_microvolt_per_K": {"a": {"300 K": [-272, -106, -22, null], "600 K": [-364, -180, -55, null], "900 K": [-428, -238, -104, null]}, "c": {"300 K": [-270, -104, -28, null], "600 K": [-361, -177, -78, null], "900 K": [-432, -245, -135, null]}}, "conductivity_over_relaxation_time_1e18_per_ohm_m_s": {"300 K": [0.15, 1.4, 10, null], "600 K": [0.14, 1.3, 9.2, null], "900 K": [0.12, 1.2, 7.9, null]}, "conductivity_over_relaxation_time_by_axis_1e18_per_ohm_m_s": {"a": {"300 K": [0.14, 1.4, 10, null], "600 K": [0.13, 1.3, 8.9, null], "900 K": [0.12, 1.1, 7.4, null]}, "c": {"300 K": [0.17, 1.6, 10, null], "600 K": [0.15, 1.4, 9.9, null], "900 K": [0.13, 1.2, 8.8, null]}}, "undoped_seebeck_coefficient_microvolt_per_K": {"900 K": -480}, "undoped_seebeck_coefficient_with_scattering_by_density_of_states_microvolt_per_K": {"900 K": -786}, "undoped_seebeck_coefficient_by_axis_microvolt_per_K": {"a": {"900 K": -675}, "c": {"900 K": -226}}, "undoped_conductivity_over_relaxation_time_1e18_per_ohm_m_s": {"900 K": 0.00058}, "undoped_conductivity_over_relaxation_time_by_axis_1e18_per_ohm_m_s": {"a": {"900 K": 0.00049}, "c": {"900 K": 0.00076}}, "undoped_carriers_of_each_sign_per_cm3": {"900 K": 3800000000000000.0}, "fermi_level_above_the_conduction_band_bottom_eV": {"300 K": [-0.01, 0.09, 0.36, null], "600 K": [-0.09, 0.06, 0.33, null], "900 K": [-0.19, 0.01, 0.27, null]}, "conductivity_mass_in_electron_masses": {"300 K": [0.18, 0.2, 0.27, null], "600 K": [0.2, 0.21, 0.31, null], "900 K": [0.23, 0.24, 0.36, null]}, "seebeck_mass_in_electron_masses": {"300 K": [0.17, 0.18, 0.17, null], "600 K": [0.18, 0.18, 0.23, null], "900 K": [0.2, 0.21, 0.31, null]}, "highest_power_factor_over_relaxation_time_1e10_W_per_m_K2_s": {"300 K": 2.7, "600 K": 13, "900 K": 27}, "doping_at_that_power_factor_per_cm3": {"300 K": 3e+20, "600 K": 4e+20, "900 K": 6e+20}, "seebeck_coefficient_at_that_power_factor_microvolt_per_K": {"300 K": -42, "600 K": -82, "900 K": -111}, "with_a_coefficient_of_at_least_100_microvolt_per_K": {"highest_power_factor_over_relaxation_time_1e10_W_per_m_K2_s": {"300 K": 1.6, "600 K": 4.5}, "doping_at_that_power_factor_per_cm3": {"300 K": 6e+18, "600 K": 2e+19}, "seebeck_coefficient_at_that_power_factor_microvolt_per_K": {"300 K": -136, "600 K": -135}}, "gap_of_these_bands_eV": 1.42}, "ground_state": {"method": "r²SCAN+rVV10", "program": "dft", "energy_above_hull_meV_per_atom": 9, "magnetic_order": "none"}, "notes_on_the_results": {"notes": ["The bands have a gap of 1.42 eV, against a gap of 1.78 eV without spin–orbit coupling.", "Within 0.3 eV of their bottom, the conduction bands have minima at Γ (one valley).", "The undoped values hang on the gap, and the coefficient above all on the assumption that electrons and holes have the same relaxation time. At 900 K they hold only for a perfect crystal, since a real one's defects can outnumber so few carriers. At 300 and 600 K the gap is too wide for the sums to give them.", "A null Seebeck coefficient at one doping is where the Fermi level would lie over 0.5 eV beyond the gap, which wasn't calculated.", "The highest power factor is sought among the dopings of 10¹⁷ to 10²¹ per cm³ that give the coefficient the carriers' own sign, and leave the Fermi level within 0.5 eV of the gap. At 300, 600 and 900 K it is still rising at one of those limits. At 300 and 600 K its coefficient is under 100 μV/K in size, so the carriers' own conduction of heat would leave a poor thermoelectric."]}, "run_times": {"this_property": ["r²SCAN single point, 2 runs (8 atoms): 6 s (75 k-points) and 8 s (192 k-points) on 4 vCPUs (AMD EPYC).", "r²SCAN single point with band energies, 2 runs (8 atoms, 75 k-points): 6 s (bands at 3 k-points) and 9 s (bands at 59 k-points) on 4 vCPUs (AMD EPYC).", "r²SCAN+SOC single point with band energies, 4 runs (8 atoms, 75 k-points): from 8 s (bands at 20 k-points) to 12 s (bands at 44 k-points) on 16 vCPUs (AMD EPYC), summing to 37 s.", "BoltzTraP2, band interpolation and Boltzmann transport (8 atoms, 5 bands, 83 irreducible k-points): 7 s on 4 vCPUs (AMD EPYC).", "BoltzTraP2, band interpolation and search for valleys (8 atoms, 5 bands, 83 irreducible k-points): 6 s on 4 vCPUs (AMD EPYC).", "Together these used 13 vCPU-minutes."]}}